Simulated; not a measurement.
{"formula": "HgS", "space_group": "P3_221", "property": "lattice thermal conductivity", "of": {"temperature_K": 300}, "method": {"name": "the phonons' Boltzmann equation with three-phonon, four-phonon and isotope scattering, and wave-like tunnelling between branches, on forces from r²SCAN+rVV10", "program": "The DFT code, phono3py 4.13 and FourPhonon 1.3, with our own scripts for the force constants", "known_error": "In our test of r²SCAN+rVV10 near 300 K on 14 crystals of layers or chains, and none of molecules, it was typically a factor of 1.4 from the measured value, and mostly too high."}, "notes": ["The conductivity is a mean over directions, for the perfect lattice as it is at 0 K, whether or not that survives to this temperature.", "The force constants were fitted to the forces in 186 randomly displaced supercells, with Born charges found by perturbation theory with r²SCAN.", "Across weak bonds the value is the least sure: in three layered crystals, other random supercells moved it by 11 to 24%, and the ratio of the best direction to the worst by up to 37%.", "The strongest bonds set the cubic forces' share, which says little of a loosely held atom.", "The carriers' medians are weighted by the heat that each mode carries, and that of the free path needn't be the product of the other two. These medians follow whichever modes still carry the heat, so more scattering can raise them.", "Branches are counted from the lowest at each wavevector.", "The phonons' mesh has 2,023 wavevectors, and a listed mode's share of the heat is that of all its equivalent wavevectors together. The modes nearest Γ also stand for the longer waves that the mesh misses, so their shares, and those of the lowest frequencies, depend on the mesh. The four-phonon rates are sampled at random, so the lifetime and share of a mode that is scattered mostly that way can be far off.", "Tunnelling between branches is in the conductivity, and is left out of the shares of the heat and of the medians. Tunnelling isn't calculated again for any figure in grains, with one isotope or without four-phonon scattering.", "The grains' walls are taken to scatter every phonon.", "Wavevectors q are in the reciprocal axes of the conventional cell.", "The values leave out spin–orbit coupling.", "The remaining notes are on the crystal's structure and ground state.", "The gap in r²SCAN+rVV10 is typically 20 to 30% too narrow, by our tests."], "structure": {"cell": {"a": 4.161, "c": 9.533}, "sites": [["Hg", "3a", 0.277, 0, "2/3"], ["S", "3b", 0.5075, 0, "1/6"]], "relaxed_in": "r²SCAN+rVV10", "starting_structure": "a measured one from the Crystallography Open Database"}, "values": {"conductivity_W_per_m_K": 1.2, "conductivity_by_axis_W_per_m_K": {"a": 1.0, "b": 1.0, "c": 1.6}, "isotopically_pure_conductivity_W_per_m_K": 1.2, "conductivity_in_100_nm_grains_W_per_m_K": 1.0, "lattice_thermal_diffusivity_mm2_per_s": 0.75, "isochoric_heat_capacity_MJ_per_m3_K": 1.62, "heat_carriers": {"median_free_path_nm": 15, "median_speed_km_per_s": 1.1, "median_lifetime_ps": 13, "percent_of_heat_capacity_that_carries_half_the_heat": 2.3}, "frequency_below_which_heat_is_carried_cm-1": {"50%": 28, "90%": 80}, "percent_of_heat_by_frequency_cm-1": {"0 to 20": 32, "20 to 40": 35, "40 to 60": 15, "60 to 80": 8, "80 to 100": 1, "100 to 120": 0, "120 to 140": 3, "140 to 160": 1, "over 160": 5}, "percent_of_heat_by_branch": {"1": 28, "2": 23, "3": 13, "4": 4, "5": 2, "6": 3, "7 to 18": 26}, "modes_that_carry_the_most_heat": [{"branch": 2, "at": "q = (1/17, 0, 0)", "equivalent_wavevectors": 6, "frequency_cm-1": 8, "speed_km_per_s": 1.7, "lifetime_ps": 71, "percent_of_heat": 2.8}, {"branch": 3, "at": "q = (1/17, 0, 0)", "equivalent_wavevectors": 6, "frequency_cm-1": 12, "speed_km_per_s": 2.4, "lifetime_ps": 28, "percent_of_heat": 2.4}, {"branch": 1, "at": "q = (1/17, 0, 0)", "equivalent_wavevectors": 6, "frequency_cm-1": 7, "speed_km_per_s": 1.6, "lifetime_ps": 57, "percent_of_heat": 2.0}, {"branch": 2, "at": "q = (1/17, 0, 1/7)", "equivalent_wavevectors": 6, "frequency_cm-1": 10, "speed_km_per_s": 1.5, "lifetime_ps": 73, "percent_of_heat": 2.0}, {"branch": 1, "at": "q = (0, 1/17, 1/7)", "equivalent_wavevectors": 6, "frequency_cm-1": 9, "speed_km_per_s": 1.5, "lifetime_ps": 57, "percent_of_heat": 1.6}, {"branch": 3, "at": "q = (0, 1/17, 1/7)", "equivalent_wavevectors": 6, "frequency_cm-1": 16, "speed_km_per_s": 2.1, "lifetime_ps": 26, "percent_of_heat": 1.4}, {"branch": 1, "at": "q = (1/17, 1/17, 1/7)", "equivalent_wavevectors": 12, "frequency_cm-1": 13, "speed_km_per_s": 1.6, "lifetime_ps": 27, "percent_of_heat": 1.4}, {"branch": 2, "at": "q = (1/17, 1/17, 1/7)", "equivalent_wavevectors": 12, "frequency_cm-1": 15, "speed_km_per_s": 1.5, "lifetime_ps": 30, "percent_of_heat": 1.3}], "heat_capacity_weighted_anharmonic_linewidth_percent_of_frequency": 3.2, "cubic_forces_at_classical_thermal_displacements_percent_of_harmonic": 20, "four_phonon_percent_of_heat_carrying_phonons_scattering": 21, "tunnelling_percent_of_conductivity": 7}, "ground_state": {"method": "r²SCAN+rVV10", "program": "dft", "energy_above_hull_meV_per_atom": 0, "magnetic_order": "none"}, "notes_on_the_results": {"notes": ["The conductivity would be 31% higher without four-phonon scattering, and 2% lower in the relaxation-time approximation.", "Our own correction for the longest sound waves, which phono3py's mesh samples poorly, gives 7% of the conductivity.", "A separate calculation of its harmonic spectrum, by frozen waves, found no imaginary mode at its own wavevectors."]}, "run_times": {"this_property": ["Drawing of randomly displaced supercells: 1 s on 4 vCPUs (AMD EPYC).", "r²SCAN+rVV10 single point, 146 runs: from 18 s (18 atoms, 16 k-points) to 83 s (30 atoms, 8 k-points) on 4 vCPUs, summing to 1.8 h.", "r²SCAN+rVV10 single point, 44 runs: from 9 s (24 atoms, 16 k-points) to 51 s (30 atoms, 36 k-points) on 16 vCPUs, summing to 18 min.", "r²SCAN DFPT permittivity and Born charges with their ground state (6 atoms, 144 k-points, 192-point k-mesh for the field's response in a reduced basis): 6.3 min on 4 vCPUs (Intel Xeon).", "phono3py and FourPhonon, phonon Boltzmann transport with three-phonon scattering and randomly sampled four-phonon processes, after a fit of force constants to given forces (6 atoms, 2,023 three-phonon q-points): 2.1 min on 16 vCPUs (Intel Xeon).", "Together these used 13 vCPU-hours."]}}